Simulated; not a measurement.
{"material": "Ga(010) on VB(111) (CrB structure)", "family": "metal films on borides", "design": {"metal": "Ga(010)", "substrate": "VB(111)"}, "interface": "Ga(010) on VB(111) (CrB structure)", "metal_structure": "α-gallium", "model": "A clean film on a clean face, at 0 K. It is strained to a common cell with at least six of its atoms to a layer, and never to a smaller one or a multiple of that, even where the two lattices match, so it usually meets the face at many different sites. The work of adhesion is the work to part them, or twice the metal's surface energy if that is less. The contact angle follows from it by the Young–Dupré equation.", "method": "r²SCAN+rVV10 with PAW at 450 eV, in the DFT code. The learned potential PET-MAD searched for the face's reconstruction and the film's placing, and DFT relaxed the lowest that it found, with the ceramic's lower half held and the film's outer layers rigid. There is no dipole correction. Each material's crystal and surface energy, and an insulator's band edges, were calculated once beforehand, and aren't among this design's timed runs.", "check_against_measurements": {"summary": "The work of adhesion was compared with published wetting, mostly read at second hand (Samsonov 1973, Passerone 2006 and 2007, and others). Nearly all is of liquid drops, whose works were divided by 0.78, the median ratio of the liquids' measured tensions to the calculated surface energies. On 18 pairs, changes were 1.21 J/m² off, against 1.36 for predicting none. All 18 were calculated to wet fully, though 13 were measured at over 90°, perhaps on oxidised faces. Each value is then twice the metal's surface energy, whatever the substrate. With one disputed pair, Cu on TiB₂, the method is no better than predicting no change. The height is unchecked. Those pairs are all on TiB₂, ZrB₂ and HfB₂, so the other borides are unchecked, as are films of Sb, Bi and compounds.", "properties": {"work of adhesion": {"bar": "missed, with an error in a change of 1.21 J/m² where at most 0.45 was allowed, and 55% of signs right where 80% were needed", "least_change_taken_as_resolved": "1.3 J/m²"}}}, "caution": "Some of these results are doubtful; see the notes after them.", "work_of_adhesion_J_per_m2": 2.64, "work_to_part_J_per_m2": 2.75, "work_to_part_before_sides_relax_J_per_m2": 3.28, "work_to_part_by_PET_MAD_J_per_m2": 2.53, "given_back_as_sides_relax_J_per_m2": {"film": 0.44, "ceramic": 0.1}, "contact_angle_degrees": 0, "metal_surface_energy_J_per_m2": 1.32, "ceramic_surface_energy_mean_of_both_faces_J_per_m2": 3.82, "first_layer_above_highest_ceramic_atom_angstrom": 1.68, "first_layer_to_nearest_ceramic_atom": {"Ga–B": {"least_angstrom": 2.1, "mean_angstrom": 2.18, "film_atoms": 12, "film_atoms_near_the_least": 12, "near_means_within_angstrom": 0.35}, "Ga–V": {"least_angstrom": 2.59, "mean_angstrom": 2.67, "film_atoms": 12, "film_atoms_near_the_least": 12, "near_means_within_angstrom": 0.35}}, "in_the_top_angstrom_of_a_cell_of_the_bare_face": "2 B and 2 V", "area_angstrom2": 122.4, "film_principal_strains": [0.0379, -0.0191], "angle_as_laid_between_film_shortest_in_plane_bond_and_face_shortest_repeat_degrees": 5.0, "k_mesh": [3, 2, 1], "crystals": ["VB is indexed in Cmcm, with a = 3.025 Å, b = 7.993 Å, c = 2.954 Å, as DFT relaxed it. It started from the Crystallography Open Database's entry 2107291, which PET-MAD relaxed first.", "Ga is indexed in Cmce, with a = 4.461 Å, b = 7.564 Å, c = 4.491 Å, as DFT relaxed it."], "structure_relaxed_by_PET_MAD": {"cell_angstrom": [[-6.415, -8.181, 0.0], [11.749, -4.091, 0.0], [0.0, 0.0, 30.957]], "elements": ["B", "B", "B", "B", "B", "B", "B", "V", "V", "V", "V", "V", "V", "V", "V", "V", "V", "V", "V", "V", "V", "B", "B", "B", "B", "B", "B", "B", "B", "B", "B", "B", "B", "B", "B", "V", "V", "V", "V", "V", "V", "V", "V", "V", "V", "V", "V", "V", "V", "B", "B", "B", "B", "B", "B", "B", "B", "B", "B", "B", "B", "B", "B", "V", "V", "V", "V", "V", "V", "V", "V", "V", "V", "V", "V", "V", "V", "B", "B", "B", "B", "B", "B", "B", "B", "B", "B", "B", "B", "B", "B", "V", "V", "V", "V", "V", "V", "V", "V", "V", "V", "V", "V", "V", "V", "B", "B", "B", "B", "B", "B", "B", "B", "B", "B", "B", "B", "B", "B", "V", "V", "V", "V", "V", "V", "V", "V", "V", "V", "V", "V", "V", "V", "B", "B", "B", "B", "B", "B", "B", "Ga", "Ga", "Ga", "Ga", "Ga", "Ga", "Ga", "Ga", "Ga", "Ga", "Ga", "Ga", "Ga", "Ga", "Ga", "Ga", "Ga", "Ga", "Ga", "Ga", "Ga", "Ga", "Ga", "Ga", "Ga", "Ga", "Ga", "Ga", "Ga", "Ga", "Ga", "Ga", "Ga", "Ga", "Ga", "Ga", "Ga", "Ga", "Ga", "Ga", "Ga", "Ga", "Ga", "Ga", "Ga", "Ga", "Ga", "Ga", "Ga", "Ga", "Ga", "Ga", "Ga", "Ga", "Ga", "Ga", "Ga", "Ga", "Ga", "Ga", "Ga", "Ga", "Ga", "Ga", "Ga", "Ga", "Ga", "Ga", "Ga", "Ga", "Ga", "Ga"], "positions_angstrom": [[3.233, -4.562, 5.5], [-1.04, -4.562, 5.5], [6.436, -8.653, 5.5], [-2.111, -8.653, 5.5], [0.031, -0.472, 5.5], [7.506, -4.562, 5.5], [2.163, -8.653, 5.5], [6.382, -6.495, 5.672], [2.108, -6.495, 5.672], [-2.165, -6.495, 5.672], [1.038, -10.585, 5.672], [3.179, -2.404, 5.672], [-1.094, -2.404, 5.672], [5.311, -10.585, 5.672], [4.313, -8.119, 6.098], [0.04, -8.119, 6.098], [-4.233, -8.119, 6.098], [5.384, -4.029, 6.098], [1.111, -4.029, 6.098], [8.586, -8.119, 6.098], [9.657, -4.029, 6.098], [4.201, -5.905, 6.079], [-0.072, -5.905, 6.079], [-4.345, -5.905, 6.079], [-1.143, -9.995, 6.079], [0.999, -1.814, 6.079], [8.475, -5.905, 6.079], [3.131, -9.995, 6.079], [3.281, -6.721, 7.49], [-0.992, -6.721, 7.49], [-5.266, -6.721, 7.49], [4.352, -2.63, 7.49], [0.078, -2.63, 7.49], [7.554, -6.721, 7.49], [2.21, -10.811, 7.49], [3.17, -4.514, 7.68], [-1.103, -4.514, 7.68], [6.373, -8.605, 7.68], [-2.174, -8.605, 7.68], [-0.032, -0.424, 7.68], [7.444, -4.514, 7.68], [2.1, -8.605, 7.68], [5.376, -6.159, 8.067], [1.102, -6.159, 8.067], [-3.171, -6.159, 8.067], [0.032, -10.249, 8.067], [2.173, -2.068, 8.067], [9.649, -6.159, 8.067], [4.305, -10.249, 8.067], [4.206, -8.035, 8.267], [-0.067, -8.035, 8.267], [-4.34, -8.035, 8.267], [5.277, -3.944, 8.267], [1.004, -3.944, 8.267], [8.48, -8.035, 8.267], [9.55, -3.944, 8.267], [4.339, -4.767, 9.541], [0.066, -4.767, 9.541], [7.542, -8.857, 9.541], [-1.005, -8.857, 9.541], [1.136, -0.676, 9.541], [8.612, -4.767, 9.541], [3.268, -8.857, 9.541], [3.169, -6.646, 9.714], [-1.104, -6.646, 9.714], [6.372, -10.736, 9.714], [4.24, -2.555, 9.714], [-0.034, -2.555, 9.714], [7.442, -6.646, 9.714], [2.098, -10.736, 9.714], [6.447, -4.199, 10.129], [2.173, -4.196, 10.136], [-2.099, -4.196, 10.136], [1.104, -8.288, 10.131], [-3.171, -8.289, 10.134], [10.721, -4.197, 10.137], [5.376, -8.289, 10.132], [5.276, -6.082, 10.298], [1.005, -6.08, 10.299], [-3.269, -6.081, 10.3], [-0.066, -10.172, 10.295], [2.073, -1.99, 10.301], [9.553, -6.08, 10.303], [4.206, -10.173, 10.301], [4.339, -6.902, 11.596], [0.069, -6.902, 11.59], [-4.205, -6.902, 11.598], [5.413, -2.809, 11.59], [1.138, -2.809, 11.601], [8.615, -6.899, 11.6], [3.271, -10.991, 11.606], [4.244, -4.692, 11.774], [-0.024, -4.689, 11.779], [7.449, -8.783, 11.775], [-1.094, -8.786, 11.777], [1.045, -0.602, 11.783], [8.523, -4.689, 11.78], [3.173, -8.785, 11.777], [6.45, -6.341, 12.165], [2.18, -6.335, 12.171], [-2.093, -6.335, 12.171], [1.106, -10.425, 12.162], [3.251, -2.248, 12.17], [-1.021, -2.238, 12.182], [5.38, -10.429, 12.176], [6.35, -4.127, 12.342], [2.082, -4.122, 12.36], [-2.191, -4.121, 12.357], [1.004, -8.219, 12.35], [-3.263, -8.215, 12.358], [10.63, -4.122, 12.368], [5.284, -8.213, 12.35], [5.42, -4.978, 13.617], [1.164, -4.957, 13.648], [-3.118, -4.969, 13.63], [0.087, -9.04, 13.69], [2.234, -0.879, 13.645], [9.702, -4.965, 13.645], [4.369, -9.049, 13.622], [4.237, -6.848, 13.828], [-0.017, -6.827, 13.788], [-4.297, -6.84, 13.819], [5.316, -2.762, 13.803], [1.047, -2.751, 13.835], [8.527, -6.845, 13.831], [3.195, -10.93, 13.864], [3.232, -4.388, 14.226], [-1.03, -4.384, 14.213], [6.453, -8.484, 14.207], [-2.081, -8.477, 14.188], [0.043, -0.297, 14.258], [7.52, -4.377, 14.166], [2.171, -8.479, 14.202], [6.376, -6.286, 14.316], [2.11, -6.289, 14.33], [-2.161, -6.293, 14.337], [1.011, -10.36, 14.306], [3.18, -2.193, 14.333], [-1.114, -2.19, 14.349], [5.351, -10.375, 14.335], [-3.37, -14.859, 16.336], [-0.991, -12.818, 15.755], [4.287, -9.144, 15.789], [2.119, -17.139, 15.804], [5.33, -14.512, 16.259], [10.741, -10.897, 16.163], [1.924, -10.347, 16.198], [0.731, -14.837, 16.28], [3.19, -12.829, 15.843], [7.605, -12.696, 15.824], [6.314, -17.088, 15.858], [-2.095, -10.446, 16.23], [-1.349, -13.928, 17.943], [1.744, -11.427, 18.435], [6.907, -9.895, 17.695], [4.072, -15.571, 18.116], [7.984, -13.867, 18.183], [12.786, -11.566, 17.755], [-1.468, -16.455, 18.003], [2.161, -13.855, 18.015], [5.823, -12.216, 17.69], [3.222, -17.881, 18.027], [8.078, -16.453, 17.693], [-0.253, -9.681, 17.807], [3.918, -8.632, 20.25], [1.6, -14.768, 20.25], [5.696, -12.723, 20.25], [9.792, -10.678, 20.25], [7.474, -16.813, 20.25], [-0.179, -10.678, 20.25], [-4.738, -15.443, 20.25], [-0.641, -13.398, 20.25], [3.455, -11.352, 20.25], [1.137, -17.488, 20.25], [5.234, -15.443, 20.25], [9.33, -13.398, 20.25], [-0.449, -15.791, 21.675], [3.648, -13.745, 21.675], [7.744, -11.7, 21.675], [5.426, -17.836, 21.675], [9.522, -15.791, 21.675], [1.87, -9.655, 21.675], [-2.689, -14.42, 21.675], [1.407, -12.375, 21.675], [5.504, -10.33, 21.675], [3.185, -16.466, 21.675], [7.282, -14.42, 21.675], [11.378, -12.375, 21.675], [-3.386, -14.768, 24.032], [0.71, -12.723, 24.032], [4.807, -10.678, 24.032], [2.489, -16.813, 24.032], [6.585, -14.768, 24.032], [10.682, -12.723, 24.032], [2.566, -9.307, 24.032], [0.248, -15.443, 24.032], [4.344, -13.398, 24.032], [8.441, -11.352, 24.032], [6.123, -17.488, 24.032], [-1.53, -11.352, 24.032], [-1.338, -13.746, 25.457], [2.759, -11.7, 25.457], [6.855, -9.655, 25.457], [4.537, -15.791, 25.457], [8.633, -13.746, 25.457], [12.73, -11.7, 25.457], [-1.8, -16.466, 25.457], [2.296, -14.42, 25.457], [6.393, -12.375, 25.457], [4.074, -18.511, 25.457], [8.171, -16.466, 25.457], [0.518, -10.33, 25.457]]}, "structure_relaxed_by_DFT": {"cell_angstrom": [[-6.415, -8.181, 0.0], [11.749, -4.091, 0.0], [0.0, 0.0, 30.957]], "elements": ["B", "B", "B", "B", "B", "B", "B", "V", "V", "V", "V", "V", "V", "V", "V", "V", "V", "V", "V", "V", "V", "B", "B", "B", "B", "B", "B", "B", "B", "B", "B", "B", "B", "B", "B", "V", "V", "V", "V", "V", "V", "V", "V", "V", "V", "V", "V", "V", "V", "B", "B", "B", "B", "B", "B", "B", "B", "B", "B", "B", "B", "B", "B", "V", "V", "V", "V", "V", "V", "V", "V", "V", "V", "V", "V", "V", "V", "B", "B", "B", "B", "B", "B", "B", "B", "B", "B", "B", "B", "B", "B", "V", "V", "V", "V", "V", "V", "V", "V", "V", "V", "V", "V", "V", "V", "B", "B", "B", "B", "B", "B", "B", "B", "B", "B", "B", "B", "B", "B", "V", "V", "V", "V", "V", "V", "V", "V", "V", "V", "V", "V", "V", "V", "B", "B", "B", "B", "B", "B", "B", "Ga", "Ga", "Ga", "Ga", "Ga", "Ga", "Ga", "Ga", "Ga", "Ga", "Ga", "Ga", "Ga", "Ga", "Ga", "Ga", "Ga", "Ga", "Ga", "Ga", "Ga", "Ga", "Ga", "Ga", "Ga", "Ga", "Ga", "Ga", "Ga", "Ga", "Ga", "Ga", "Ga", "Ga", "Ga", "Ga", "Ga", "Ga", "Ga", "Ga", "Ga", "Ga", "Ga", "Ga", "Ga", "Ga", "Ga", "Ga", "Ga", "Ga", "Ga", "Ga", "Ga", "Ga", "Ga", "Ga", "Ga", "Ga", "Ga", "Ga", "Ga", "Ga", "Ga", "Ga", "Ga", "Ga", "Ga", "Ga", "Ga", "Ga", "Ga", "Ga"], "positions_angstrom": [[3.233, -4.562, 5.5], [-1.04, -4.562, 5.5], [6.436, -8.653, 5.5], [-2.111, -8.653, 5.5], [0.031, -0.472, 5.5], [7.506, -4.562, 5.5], [2.163, -8.653, 5.5], [6.382, -6.495, 5.672], [2.108, -6.495, 5.672], [-2.165, -6.495, 5.672], [1.038, -10.585, 5.672], [3.179, -2.404, 5.672], [-1.094, -2.404, 5.672], [5.311, -10.585, 5.672], [4.313, -8.119, 6.098], [0.04, -8.119, 6.098], [-4.233, -8.119, 6.098], [5.384, -4.029, 6.098], [1.111, -4.029, 6.098], [8.586, -8.119, 6.098], [9.657, -4.029, 6.098], [4.201, -5.905, 6.079], [-0.072, -5.905, 6.079], [-4.345, -5.905, 6.079], [-1.143, -9.995, 6.079], [0.999, -1.814, 6.079], [8.475, -5.905, 6.079], [3.131, -9.995, 6.079], [3.281, -6.721, 7.49], [-0.992, -6.721, 7.49], [-5.266, -6.721, 7.49], [4.352, -2.63, 7.49], [0.078, -2.63, 7.49], [7.554, -6.721, 7.49], [2.21, -10.811, 7.49], [3.17, -4.514, 7.68], [-1.103, -4.514, 7.68], [6.373, -8.605, 7.68], [-2.174, -8.605, 7.68], [-0.032, -0.424, 7.68], [7.444, -4.514, 7.68], [2.1, -8.605, 7.68], [5.376, -6.159, 8.067], [1.102, -6.159, 8.067], [-3.171, -6.159, 8.067], [0.032, -10.249, 8.067], [2.173, -2.068, 8.067], [9.649, -6.159, 8.067], [4.305, -10.249, 8.067], [4.206, -8.035, 8.267], [-0.067, -8.035, 8.267], [-4.34, -8.035, 8.267], [5.277, -3.944, 8.267], [1.004, -3.944, 8.267], [8.48, -8.035, 8.267], [9.55, -3.944, 8.267], [4.339, -4.767, 9.541], [0.066, -4.767, 9.541], [7.542, -8.857, 9.541], [-1.005, -8.857, 9.541], [1.136, -0.676, 9.541], [8.612, -4.767, 9.541], [3.268, -8.857, 9.541], [3.169, -6.646, 9.714], [-1.104, -6.646, 9.714], [6.372, -10.736, 9.714], [4.24, -2.555, 9.714], [-0.034, -2.555, 9.714], [7.442, -6.646, 9.714], [2.098, -10.736, 9.714], [6.448, -4.195, 10.123], [2.176, -4.193, 10.126], [-2.096, -4.19, 10.128], [1.107, -8.283, 10.121], [-3.167, -8.283, 10.123], [10.723, -4.192, 10.13], [5.38, -8.284, 10.121], [5.277, -6.076, 10.298], [1.006, -6.074, 10.298], [-3.268, -6.075, 10.298], [-0.066, -10.168, 10.296], [2.076, -1.985, 10.301], [9.552, -6.074, 10.304], [4.207, -10.168, 10.302], [4.341, -6.901, 11.586], [0.072, -6.9, 11.581], [-4.199, -6.902, 11.586], [5.418, -2.809, 11.583], [1.144, -2.807, 11.591], [8.617, -6.896, 11.593], [3.275, -10.99, 11.597], [4.244, -4.692, 11.769], [-0.024, -4.686, 11.772], [7.45, -8.779, 11.771], [-1.095, -8.783, 11.767], [1.046, -0.597, 11.772], [8.521, -4.686, 11.783], [3.172, -8.783, 11.767], [6.452, -6.331, 12.158], [2.187, -6.326, 12.158], [-2.087, -6.328, 12.158], [1.11, -10.415, 12.15], [3.259, -2.241, 12.154], [-1.018, -2.231, 12.17], [5.388, -10.422, 12.159], [6.353, -4.123, 12.337], [2.093, -4.117, 12.349], [-2.187, -4.114, 12.343], [1.005, -8.213, 12.338], [-3.257, -8.21, 12.341], [10.633, -4.118, 12.357], [5.287, -8.208, 12.332], [5.415, -4.964, 13.643], [1.167, -4.946, 13.646], [-3.12, -4.963, 13.626], [0.071, -9.026, 13.694], [2.234, -0.867, 13.642], [9.702, -4.952, 13.675], [4.364, -9.045, 13.615], [4.246, -6.846, 13.787], [-0.011, -6.824, 13.761], [-4.289, -6.835, 13.787], [5.319, -2.751, 13.774], [1.055, -2.74, 13.786], [8.529, -6.837, 13.807], [3.201, -10.919, 13.822], [3.247, -4.376, 14.235], [-1.03, -4.37, 14.196], [6.447, -8.478, 14.191], [-2.066, -8.475, 14.19], [0.069, -0.289, 14.216], [7.545, -4.36, 14.152], [2.158, -8.466, 14.191], [6.394, -6.273, 14.312], [2.111, -6.286, 14.307], [-2.143, -6.285, 14.315], [1.006, -10.339, 14.293], [3.172, -2.183, 14.314], [-1.106, -2.182, 14.329], [5.364, -10.37, 14.322], [-3.423, -14.936, 16.264], [-0.887, -12.701, 15.784], [4.225, -9.151, 15.775], [2.12, -17.111, 15.764], [5.36, -14.504, 16.184], [10.727, -10.865, 16.146], [1.92, -10.302, 16.181], [0.458, -15.045, 16.312], [3.284, -12.693, 15.874], [7.598, -12.628, 15.822], [6.278, -17.092, 15.835], [-2.216, -10.476, 16.207], [-1.57, -13.862, 17.888], [1.703, -11.564, 18.355], [6.919, -9.902, 17.574], [4.066, -15.513, 18.005], [7.841, -13.825, 18.163], [12.781, -11.652, 17.649], [-1.389, -16.403, 17.928], [2.073, -13.966, 17.782], [5.651, -12.143, 17.549], [3.18, -17.822, 17.97], [8.026, -16.432, 17.569], [-0.299, -9.746, 17.696], [3.942, -8.64, 20.152], [1.624, -14.776, 20.152], [5.721, -12.731, 20.152], [9.817, -10.686, 20.152], [7.499, -16.822, 20.152], [-0.154, -10.686, 20.152], [-4.713, -15.451, 20.152], [-0.617, -13.406, 20.152], [3.48, -11.361, 20.152], [1.162, -17.496, 20.152], [5.258, -15.451, 20.152], [9.354, -13.406, 20.152], [-0.424, -15.799, 21.577], [3.672, -13.754, 21.577], [7.769, -11.708, 21.577], [5.451, -17.844, 21.577], [9.547, -15.799, 21.577], [1.894, -9.663, 21.577], [-2.665, -14.428, 21.577], [1.432, -12.383, 21.577], [5.528, -10.338, 21.577], [3.21, -16.474, 21.577], [7.306, -14.428, 21.577], [11.403, -12.383, 21.577], [-3.361, -14.776, 23.934], [0.735, -12.731, 23.934], [4.832, -10.686, 23.934], [2.513, -16.822, 23.934], [6.61, -14.776, 23.934], [10.706, -12.731, 23.934], [2.591, -9.315, 23.934], [0.272, -15.451, 23.934], [4.369, -13.406, 23.934], [8.465, -11.361, 23.934], [6.147, -17.496, 23.934], [-1.506, -11.361, 23.934], [-1.313, -13.754, 25.359], [2.783, -11.708, 25.359], [6.88, -9.663, 25.359], [4.562, -15.799, 25.359], [8.658, -13.754, 25.359], [12.754, -11.708, 25.359], [-1.776, -16.474, 25.359], [2.321, -14.428, 25.359], [6.417, -12.383, 25.359], [4.099, -18.519, 25.359], [8.195, -16.474, 25.359], [0.542, -10.338, 25.359]]}, "work_of_adhesion_is_capped": "The calculated work to part is larger than the metal's own work of cohesion, so the work of adhesion is the latter. The work to part is the interface's, and a margin of under about 0.1 J/m² doesn't settle which would break first.", "notes_on_the_results": {"warnings": ["The first layer's atoms have moved sideways against one another by 1.0 Å in rms, so that layer has turned or rearranged under the rest of the film, and the results are for that structure. In PET-MAD this placing takes 2.53 J/m² to part, against a median of 2.48 for all 16.", "Ga(010) is a costly face of α-Ga (1.32 J/m², against 0.75 for (100) by the same method), so it overstates how strongly gallium can hold."]}, "run_times": ["search of a film's placings with PET-MAD (212 atoms): 426 s on 16 vCPUs (AMD EPYC).", "r²SCAN+rVV10 relaxation of a slab, 6 runs (72 to 212 atoms): 57 to 1,404 s each on 16 vCPUs (AMD EPYC)."]}